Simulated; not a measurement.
{"formula": "Tl2MoO4", "space_group": "C2", "property": "infrared spectrum", "method": {"name": "r²SCAN, from the harmonic vibrations at Γ and the Born charges", "program": "dft", "known_error": "In our tests of r²SCAN on 200 measured infrared and Raman lines of 41 crystals, half of the frequencies were within 1.6% and nine in ten within 7%, soft ones worst, but no intensity was compared with a measurement."}, "notes": ["By symmetry, the optical modes are 19A + 20B, seen in both Raman and infrared spectra.", "Only a few kinds of bond are examined in naming a mode's motion, so it may also stretch others.", "The lines are at their harmonic, transverse frequencies. Stability away from Γ wasn't calculated. Intensities are areas, averaged over directions and for a mole of the formula as it's written. A relative one has the largest as 100. Brackets give the direction of the field that is absorbed. Only the main shares of the kinetic energy are given.", "The values leave out spin–orbit coupling.", "The remaining notes are on the crystal's structure and ground state.", "In a wide-gap oxide of Ti, V, Nb, Ta, Mo or W, the gap in r²SCAN is typically 0 to 15% below the measured edge of absorption, by our tests.", "With spin–orbit coupling a gap in r²SCAN is usually too narrow, so it needn't be nearer the real one than the gap without."], "caution": "Some of these results are doubtful; see the notes after them.", "structure": {"cell": {"a": 10.454, "b": 6.498, "c": 8.046, "beta": 91.41}, "sites": [["Tl", "2a", 0, 0, 0], ["Tl", "2b", 0, 0.0422, 0.5], ["Tl", "4c", 0.164, 0.4974, 0.8183], ["Mo", "4c", 0.1609, 0.5194, 0.3075], ["O", "4c", 0.0506, 0.726, 0.3024], ["O", "4c", 0.0841, 0.3152, 0.1973], ["O", "4c", 0.1981, 0.437, 0.5125], ["O", "4c", 0.1973, 0.0928, 0.7943]], "relaxed_in": "r²SCAN", "starting_structure": "a measured one from the Crystallography Open Database"}, "values": {"infrared_active_lines": 39, "strongest_line_cm-1": 774, "its_intensity_km_per_mol": 1360, "total_intensity_km_per_mol": 4825, "highest_polar_longitudinal_frequency_cm-1": 903, "lines": [{"frequency_cm-1": 19, "symmetry": "B (⊥ b)", "relative_intensity": 0, "raman_active": true, "kinetic_energy": "Tl 71%, O 22%"}, {"frequency_cm-1": 29, "symmetry": "A (∥ b)", "relative_intensity": 0, "raman_active": true, "kinetic_energy": "Tl 78%, O 15%"}, {"frequency_cm-1": 34, "symmetry": "B (⊥ b)", "relative_intensity": 0, "raman_active": true, "kinetic_energy": "Tl 94%"}, {"frequency_cm-1": 34, "symmetry": "A (∥ b)", "relative_intensity": 0, "raman_active": true, "kinetic_energy": "Tl 68%, O 18%"}, {"frequency_cm-1": 34, "symmetry": "B (⊥ b)", "relative_intensity": 0, "raman_active": true, "kinetic_energy": "Tl 92%"}, {"frequency_cm-1": 47, "symmetry": "A (∥ b)", "relative_intensity": 0, "raman_active": true, "kinetic_energy": "Tl 89%"}, {"frequency_cm-1": 51, "symmetry": "B (⊥ b)", "relative_intensity": 0, "raman_active": true, "kinetic_energy": "Tl 95%"}, {"frequency_cm-1": 53, "symmetry": "A (∥ b)", "relative_intensity": 0, "raman_active": true, "kinetic_energy": "Tl 90%"}, {"frequency_cm-1": 60, "symmetry": "B (⊥ b)", "relative_intensity": 1, "raman_active": true, "kinetic_energy": "Tl 71%, O 19%"}, {"frequency_cm-1": 67, "symmetry": "B (⊥ b)", "relative_intensity": 4, "raman_active": true, "kinetic_energy": "Tl 52%, O 26%, Mo 22%"}, {"frequency_cm-1": 70, "symmetry": "A (∥ b)", "relative_intensity": 3, "raman_active": true, "kinetic_energy": "Tl 41%, O 33%, Mo 26%"}, {"frequency_cm-1": 74, "symmetry": "B (⊥ b)", "relative_intensity": 5, "raman_active": true, "kinetic_energy": "O 42%, Mo 32%, Tl 26%", "motion": "shifts MoO₄ groups"}, {"frequency_cm-1": 75, "symmetry": "A (∥ b)", "relative_intensity": 5, "raman_active": true, "kinetic_energy": "Mo 41%, O 39%, Tl 20%", "motion": "shifts MoO₄ groups"}, {"frequency_cm-1": 80, "symmetry": "B (⊥ b)", "relative_intensity": 3, "raman_active": true, "kinetic_energy": "O 65%, Tl 18%, Mo 17%"}, {"frequency_cm-1": 86, "symmetry": "B (⊥ b)", "relative_intensity": 6, "raman_active": true, "kinetic_energy": "O 42%, Mo 40%, Tl 19%", "motion": "shifts MoO₄ groups"}, {"frequency_cm-1": 89, "symmetry": "A (∥ b)", "relative_intensity": 1, "raman_active": true, "kinetic_energy": "O 64%, Tl 18%, Mo 18%"}, {"frequency_cm-1": 90, "symmetry": "A (∥ b)", "relative_intensity": 0, "raman_active": true, "kinetic_energy": "O 82%", "motion": "turns MoO₄ groups"}, {"frequency_cm-1": 107, "symmetry": "B (⊥ b)", "relative_intensity": 2, "raman_active": true, "kinetic_energy": "O 82%, Tl 16%", "motion": "turns MoO₄ groups"}, {"frequency_cm-1": 117, "symmetry": "B (⊥ b)", "relative_intensity": 0, "raman_active": true, "kinetic_energy": "O 91%", "motion": "turns MoO₄ groups"}, {"frequency_cm-1": 120, "symmetry": "A (∥ b)", "relative_intensity": 1, "raman_active": true, "kinetic_energy": "O 56%, Mo 39%"}, {"frequency_cm-1": 133, "symmetry": "A (∥ b)", "relative_intensity": 0, "raman_active": true, "kinetic_energy": "O 83%", "motion": "turns MoO₄ groups"}, {"frequency_cm-1": 280, "symmetry": "A (∥ b)", "relative_intensity": 1, "raman_active": true, "kinetic_energy": "O 90%", "motion": "bends MoO₄ groups"}, {"frequency_cm-1": 287, "symmetry": "B (⊥ b)", "relative_intensity": 0, "raman_active": true, "kinetic_energy": "O 88%", "motion": "bends MoO₄ groups"}, {"frequency_cm-1": 294, "symmetry": "A (∥ b)", "relative_intensity": 2, "raman_active": true, "kinetic_energy": "O 95%", "motion": "bends MoO₄ groups"}, {"frequency_cm-1": 295, "symmetry": "B (⊥ b)", "relative_intensity": 0, "raman_active": true, "kinetic_energy": "O 96%", "motion": "bends MoO₄ groups"}, {"frequency_cm-1": 304, "symmetry": "A (∥ b)", "relative_intensity": 0, "raman_active": true, "kinetic_energy": "O 95%", "motion": "bends MoO₄ groups"}, {"frequency_cm-1": 310, "symmetry": "B (⊥ b)", "relative_intensity": 3, "raman_active": true, "kinetic_energy": "O 88%", "motion": "bends MoO₄ groups"}, {"frequency_cm-1": 319, "symmetry": "B (⊥ b)", "relative_intensity": 1, "raman_active": true, "kinetic_energy": "O 80%, Mo 20%", "motion": "bends MoO₄ groups"}, {"frequency_cm-1": 321, "symmetry": "A (∥ b)", "relative_intensity": 1, "raman_active": true, "kinetic_energy": "O 84%, Mo 16%", "motion": "bends MoO₄ groups"}, {"frequency_cm-1": 327, "symmetry": "B (⊥ b)", "relative_intensity": 3, "raman_active": true, "kinetic_energy": "O 90%", "motion": "bends MoO₄ groups"}, {"frequency_cm-1": 337, "symmetry": "A (∥ b)", "relative_intensity": 0, "raman_active": true, "kinetic_energy": "O 84%, Mo 16%", "motion": "bends MoO₄ groups"}, {"frequency_cm-1": 774, "symmetry": "B (⊥ b)", "relative_intensity": 100, "raman_active": true, "kinetic_energy": "O 77%, Mo 23%", "motion": "stretches Mo–O antisymmetrically"}, {"frequency_cm-1": 785, "symmetry": "A (∥ b)", "relative_intensity": 70, "raman_active": true, "kinetic_energy": "O 78%, Mo 22%", "motion": "stretches Mo–O antisymmetrically"}, {"frequency_cm-1": 796, "symmetry": "B (⊥ b)", "relative_intensity": 43, "raman_active": true, "kinetic_energy": "O 79%, Mo 21%", "motion": "stretches Mo–O antisymmetrically"}, {"frequency_cm-1": 797, "symmetry": "A (∥ b)", "relative_intensity": 23, "raman_active": true, "kinetic_energy": "O 78%, Mo 22%", "motion": "stretches Mo–O antisymmetrically"}, {"frequency_cm-1": 813, "symmetry": "B (⊥ b)", "relative_intensity": 69, "raman_active": true, "kinetic_energy": "O 78%, Mo 22%", "motion": "stretches Mo–O antisymmetrically"}, {"frequency_cm-1": 815, "symmetry": "A (∥ b)", "relative_intensity": 0, "raman_active": true, "kinetic_energy": "O 77%, Mo 23%", "motion": "stretches Mo–O antisymmetrically"}, {"frequency_cm-1": 896, "symmetry": "A (∥ b)", "relative_intensity": 0, "raman_active": true, "kinetic_energy": "O 100%", "motion": "stretches Mo–O symmetrically"}, {"frequency_cm-1": 897, "symmetry": "B (⊥ b)", "relative_intensity": 2, "raman_active": true, "kinetic_energy": "O 100%", "motion": "stretches Mo–O symmetrically"}]}, "ground_state": {"method": "r²SCAN", "program": "dft", "energy_above_hull_meV_per_atom": 0, "magnetic_order": "none"}, "notes_on_the_results": {"notes": ["The Born charges, as means over directions and each element's atoms, are 1.95 for Tl, 4.04 for Mo and −1.98 for O. A line's dipole needn't follow from the mean Born charges, since their principal values run from 1.56 to 2.58 for Tl and from −4.08 to −0.83 for O.", "The lowest vibration at Γ, at 19 cm⁻¹, is too near zero to tell whether the crystal would distort."]}, "run_times": {"this_property": ["r²SCAN DFPT Γ-point phonons, permittivity and Born charges with their ground state (14 atoms, 36 k-points, further k-points of its own for the field's response): 43 s on 16 vCPUs (AMD EPYC).", "r²SCAN DFPT Γ-point phonons with their ground state (14 atoms, 144 k-points): 83 s on 16 vCPUs (AMD EPYC).", "Together these used 34 vCPU-minutes."]}}